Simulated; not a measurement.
{"formula": "NpNF", "space_group": "Pmmn", "property": "effective masses", "method": {"name": "r²SCAN without spin–orbit coupling or phonons, as the bare bands' conductivity masses, averaged over each edge's carriers at 300 K", "program": "The DFT code and BoltzTraP2 26.3.1", "known_error": "We have no test on magnets or on bands as narrow as its electrons', whose masses depend strongly on the functional, and whose real carriers often hop as small polarons."}, "notes": ["A carrier's mass is the harmonic mean over directions.", "The distance to the next band is the least at one k-point, among the states within 0.1 eV of the edge.", "A density-of-states mass is that of one band with both spins which would hold as many carriers.", "The moments are held in their order, which a real crystal may have lost at 300 K. Another order, even of nearly the same energy, can halve or double a heavy mass.", "The calculated cell is nearly 4 copies of a smaller one. That folds the bands, so the next band can be the same one, brought from another wavevector.", "In reality an actinide's 5f bands are much changed by spin–orbit coupling and by correlation, which are left out, so the figures for any edge that is made of them are only a rough guide.", "The remaining notes are on the crystal's structure and ground state.", "A partly filled 5f shell has several states in r²SCAN, and a calculation can end in one that is up to 0.1 eV per atom above the lowest, with another gap and another ranking of the magnetic orders. An order of the 5f electrons can distort a crystal far more here than it really does: in our tests it strained a cubic one by 3.5%.", "The ground state's moments on neptunium are the spins alone, without the orbital moments that spin–orbit coupling brings. The real moments on neptunium, and their order, may be quite different, or they may vanish.", "r²SCAN puts the filled 5f levels of neptunium too high and the empty ones too low, so the real gap may be much wider than r²SCAN's, as it was by 1.5 to 2 eV in our tests of three dioxides.", "r²SCAN can choose the wrong magnetic order, or give one to a crystal that really has none."], "caution": "Some of these results are doubtful; see the notes after them.", "values": {"electron_mass_mₑ": 14, "electron_masses_by_direction_mₑ": {"along b": 7.5, "along a": 21, "along c": 25}, "electron_density_of_states_mass_mₑ": 14, "effective_density_of_conduction_states_at_300_K_per_cm3": 1.3e+21, "distance_to_the_next_conduction_band_of_its_spin_eV": 0.0, "distance_to_the_conduction_bottom_of_the_other_spin_eV": 0.86, "hole_mass_mₑ": 1.3, "hole_masses_by_direction_mₑ": {"along a": 0.88, "along b": 0.99, "along c": 6.0}, "hole_density_of_states_mass_mₑ": 1.5, "effective_density_of_valence_states_at_300_K_per_cm3": 4.8e+19, "distance_to_the_next_valence_band_of_its_spin_eV": 0.04, "distance_to_the_valence_top_of_the_other_spin_eV": 1.67}, "structure": {"origin_choice": 2, "cell": {"a": 3.833, "b": 3.946, "c": 5.738}, "sites": [["Np", "2a", 0.25, 0.25, 0.2016], ["N", "2b", 0.25, 0.75, 0.0163], ["F", "2b", 0.25, 0.75, 0.5206]], "relaxed_in": "r²SCAN", "starting_structure": "a guess, made by putting other elements into another crystal's structure, and relaxing or resizing it with learned potentials"}, "ground_state": {"method": "r²SCAN", "program": "dft", "energy_above_hull_meV_per_atom": 0, "magnetic_order": "ferromagnetic", "kind_of_order_is_decided_in_this_method": false}, "notes_on_the_results": {"notes": ["The gap of these bands, 0.31 eV, is well under HSE06's, 1.79, so their edges may be other states than the real ones, or have other shapes.", "A check of the slopes at some points suggests that the interpolation makes the holes about 10% too heavy.", "The remaining notes are on the crystal's structure and ground state.", "The crystal's relaxation began in space group P4/nmm with 6 atoms in the primitive cell, and didn't keep that symmetry."]}, "run_times": {"this_property": ["r²SCAN single point with band energies, 7 runs (24 atoms, 216 k-points, spin-polarised): from 12 min (bands at 1 k-point) to 56 min (bands at 320 k-points) on 16 vCPUs (Intel Xeon), summing to 2.8 h.", "BoltzTraP2, band interpolation and Boltzmann transport (24 atoms, 18 bands, 812 irreducible k-points): 34 s on 4 vCPUs (AMD EPYC).", "Together these used 45 vCPU-hours."]}}